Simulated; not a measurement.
{"formula": "Rb2K2ZnBi2", "space_group": "R-3m", "property": "band gap", "method": {"name": "HSE06, without phonons or spin–orbit coupling, but for the values that name the coupling", "program": "dft", "known_error": "In our tests on 56 compounds of Tl, Pb or Bi, HSE06 without spin–orbit coupling missed the measured gap by 0.5 eV on average, and was usually too wide."}, "notes": ["The change that spin–orbit coupling makes to the gap is from HSE06 made self-consistent with it.", "The gap with the coupling is the one to compare with measurement.", "In our tests on 16 gaps under 4 eV, HSE06 with the coupling was 0.2 eV narrower than measured on average, and it can be 1 eV narrower in an ionic crystal.", "Coordinates of k are in the reciprocal axes of the conventional cell.", "The remaining notes are on the crystal's structure and ground state.", "The ground state's two gaps alone don't show whether spin–orbit coupling has inverted the bands."], "caution": "Some of these results are doubtful; see the notes after them.", "values": {"band_gap_eV": 0.99, "gap_type": "indirect", "valence_top_at": "zone-boundary point k = (0, 0.5, 1)", "conduction_bottom_at": "Γ", "least_direct_gap_eV": 1.07, "least_direct_gap_at": "Γ", "band_gap_with_spin_orbit_eV": 0.59, "gap_type_with_spin_orbit": "direct, or nearly so", "least_direct_gap_with_spin_orbit_eV": 0.59}, "structure": {"cell": {"a": 6.179, "c": 29.018}, "sites": [["Rb", "6c", 0, 0, 0.3759], ["K", "6c", 0, 0, 0.2092], ["Zn", "3a", 0, 0, 0], ["Bi", "6c", 0, 0, 0.0877]], "relaxed_in": "r²SCAN+rVV10", "starting_structure": "a calculated one from the Open Quantum Materials Database"}, "ground_state": {"method": "r²SCAN+rVV10", "program": "dft", "energy_above_hull_meV_per_atom": 11, "band_gap_eV": 0.8, "band_gap_with_spin_orbit_eV": 0.47, "magnetic_order": "none"}, "notes_on_the_results": {"notes": ["In so narrow a gap the coupling may have inverted the bands, which this calculation doesn't check."]}, "run_times": {"this_property": ["HSE06 single point with band energies, 2 runs (7 atoms): 10 s (36 k-points, bands at 3 k-points) and 21 s (49 k-points, bands at 4 k-points) on 16 vCPUs (AMD EPYC).", "HSE06+SOC single point (7 atoms, 36 k-points): 39 s on 16 vCPUs (AMD EPYC).", "HSE06+SOC single point with band energies (7 atoms, 36 k-points, bands at 1 k-point): 59 s on 16 vCPUs (AMD EPYC).", "Together these used 34 vCPU-minutes."]}}